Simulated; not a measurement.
{"property": "core-level binding energies and their shifts (XPS)", "surface": "bare TiN(100)", "species": "CF (carbon monofluoride), after a reaction on the surface. It is split into C (bonded to the surface's N and Ti) and F (bonded to the surface's Ti). Within the adsorbate 1 C–F bond opened.", "structure_from": "r²SCAN+rVV10 in our DFT code relaxed it, after a search with a learned potential. That search was for the whole adsorbate and met this product on the way, so other products may lie lower, and the barrier to it wasn't calculated. In that functional it lies at -5.14 eV from the clean slab and the free adsorbate.", "series": ["Core levels of the products of the adsorption of CFx on bare TiN(100), changing the number of F", "Core levels of the products of the adsorption of CF on the metals, nitrides and oxides that meet in selective deposition, changing the surface"], "slab": "The slab was cut from the bulk crystal, with 4 atomic layers. The lowest 2 are held at the bulk's places. Here its cell has 52 Ti, 52 N, C and F in all, on 1.16 nm², which makes 0.86 of the added species per nm².", "definition": "A binding energy is the energy that takes one electron out of that atom's core shell, with the other electrons relaxed and the nuclei held, as in the main line of an X-ray photoelectron spectrum (XPS). It counts from the Fermi level. For a shift from a gas, the clean face's work function is added. A shift is this line less the other, so that a positive one is a higher binding energy. Its initial-state part is the change in the depth of the shell's Kohn–Sham level without a hole, and its final-state part is the rest, which is negative where the hole is better screened. Satellites, multiplets and vibrations are left out.", "method": "Plane-wave PAW DFT in VASP 6.6.1, in r²SCAN, RPBE and PBEsol, all on that one structure, with a cutoff of 450 eV, real-space projectors, Gaussian smearing of 0.15 eV, a Γ-centred 3×3 mesh, and the Coulomb kernel cut off across the vacuum. The PAW files are Ti_sv, N_GW, C and F. Each energy is the difference of two self-consistent total energies, with and without the hole (ΔSCF). The hole is spherical and has no spin, and the rest of the core is frozen. The runs have no spin. The electron goes to the Fermi level. Our own classical correction, for a charge and its mirror image with the calculated dipole, takes out the repulsion of the hole's periodic images. Charges are Bader's, from critic2, and count the hole's own. They're only a rough guide to a shift, since a hole makes its atom's basin swell, and the border between two atoms of one element moves easily. So a species' gain of Bader electrons overstates what the hole draws from the slab, most of all where its atom is bonded to the surface. A bond here is a distance within about 0.4 Å of the sum of two covalent radii.", "scale": "The calculation gives only differences, so each functional is made to match one measured line of each element, which no shift depends on: F 1s at 694.31 eV in HF gas (as given by Beach, 1985); C 1s at 290.84 eV in CH4 gas (as given by Wang and Chong, 2025); Ti 2p3/2 at 453.8 eV from the Fermi level in titanium (as given by the X-Ray Data Booklet); N 1s at 405.52 eV in NH3 gas (as given by Jana and Herbert, 2023).", "known_errors": "Our lab check was on faces of metals, clean and with atoms or small molecules. r²SCAN missed 19 measured shifts of the substrate's own top atoms by 0.07 eV on average, or 20% of their mean size (RPBE by 0.06 eV and PBEsol by 0.06 eV), and by 0.1 at most, and had the right sign in 15 of the 15 of 0.2 eV or more. It missed 34 binding energies by 0.20 eV on average, or 0.05% (RPBE by 0.26 eV and PBEsol by 0.27 eV), and by 0.7 at most. In a change of those from one species or surface to another it missed by 0.29 eV, or 23% of the changes' mean size. That met our own marks. It had no case like this one, with such a species on this sort of substrate, so these values' errors may be larger. The scale of Ti is set in a metallic crystal, and carries over to other materials less well. On such scales r²SCAN's binding energies of gases were off from measurements by -0.1 to +0.1 eV for Sn, -1.2 to -0.3 eV for Ti, -1.1 to -0.3 eV for Cr, +0.3 to +0.4 eV for Fe and +0.2 to +0.9 eV for Co (at most 0.3%), and no other element was tested. A distance between such a line and another element's has that error too, and shifts between like compounds should be surer. On the molecules by which we chose the PAW files, r²SCAN's shifts differed on average from those of all-electron PySCF, whose whole core relaxes, by 0.03 eV for F (3%; 8 molecules; 0.01 eV in the final-state part alone), 0.05 eV for C (1%; 10 molecules; 0.03 eV in the final-state part alone), 0.09 eV for Ti (3%; 3 molecules; 0.10 eV in the final-state part alone) and 0.04 eV for N (1%; 8 molecules; 0.02 eV in the final-state part alone). In tests on Al, Cu or Ru, a line moved by 0.02 eV on average and 0.07 at most with the holes twice as far apart, at the same coverage (6 holes, in PBEsol); by 0.01 eV on average and 0.02 at most with a finer k-mesh (6 holes, in PBEsol); by 0.04 eV on average and 0.14 at most with a cutoff of 600 eV and exact projectors (6 holes, in r²SCAN). At the top of a tall species the holes' distance moved one by 0.11 eV. No thicker slab of a metal was tested. No shift of a surface species from a free molecule was checked against measurements, and such a one also has the error of the face's vacuum level. The lines are for this coverage, and include the field of the species in the other cells. In three PBEsol tests outside metals, a quarter of the coverage moved a line by 0.14 to 0.37 eV, or 14 to 27% of the species' change to the vacuum level. A line also depends on its structure: bonds 0.02 Å shorter moved one molecule's Hf 4f by 0.22 eV.", "substrate": {"about": "Its own lines are of a hole in a supercell of 128 atoms of the bulk crystal, at the slab's calculated lattice. The scales' crystals have lattices of their own, so even a pure metal's line can differ a little from the one that sets its scale.", "binding_energy_eV": {"Ti 2p3/2": {"r²SCAN": 454.73, "RPBE": 454.75, "PBEsol": 454.76}, "N 1s": {"r²SCAN": 397.22, "RPBE": 397.22, "PBEsol": 397.43}}, "clean_face's_work_function_eV": {"r²SCAN": 2.71, "RPBE": 2.63, "PBEsol": 2.91}, "work_function_with_the_species_in_r²SCAN_eV": 3.73}, "lines": [{"line": "F 1s", "atom": "F1", "which_is": "F, bonded to Ti of the surface", "atoms_like_it_with_itself": 1, "bond_lengths_ang": {"surface Ti": [1.81]}, "height_over_the_clean_face's_outermost_heavy_atom_ang": 2.0, "binding_energy_eV": {"r²SCAN": 683.98, "RPBE": 683.91, "PBEsol": 683.92}, "shifts": [{"from": "free HF's F bonded to H", "eV": {"r²SCAN": -7.62, "RPBE": -7.78, "PBEsol": -7.49}, "initial-state_part_in_r²SCAN_eV": -2.54, "final-state_part_in_r²SCAN_eV": -5.08}], "in_r²SCAN": {"bader_charge_without_and_with_the_hole_e": [-0.69, 0.0], "species'_gain_of_bader_electrons_with_the_hole": 0.36, "correction_for_the_hole's_images_already_included_eV": -0.04}}, {"line": "C 1s", "atom": "C2", "which_is": "C, bonded to N and 4 Ti of the surface", "atoms_like_it_with_itself": 1, "bond_lengths_ang": {"surface N": [1.32], "surface Ti": [2.43, 2.44, 2.46, 2.46]}, "height_over_the_clean_face's_outermost_heavy_atom_ang": 1.1, "binding_energy_eV": {"r²SCAN": 283.26, "RPBE": 283.29, "PBEsol": 283.54}, "shifts": [{"from": "free CH4's C bonded to 4 H", "eV": {"r²SCAN": -4.87, "RPBE": -4.92, "PBEsol": -4.4}, "initial-state_part_in_r²SCAN_eV": 0.39, "final-state_part_in_r²SCAN_eV": -5.26}], "in_r²SCAN": {"bader_charge_without_and_with_the_hole_e": [-0.21, -0.81], "species'_gain_of_bader_electrons_with_the_hole": 1.6, "correction_for_the_hole's_images_already_included_eV": 0.0}}, {"line": "Ti 2p3/2", "atom": "Ti3", "which_is": "surface Ti bonded to 5 N, and to C of the species", "atoms_like_it_with_itself": 4, "bond_lengths_ang": {"N": [2.06, 2.06, 2.12, 2.13, 2.17], "species C": [2.44]}, "height_over_the_clean_face's_outermost_heavy_atom_ang": -0.1, "binding_energy_eV": {"r²SCAN": 454.89, "RPBE": 454.87, "PBEsol": 454.86}, "shifts": [{"from": "the substrate's own line", "eV": {"r²SCAN": 0.17, "RPBE": 0.11, "PBEsol": 0.1}, "initial-state_part_in_r²SCAN_eV": 0.23, "final-state_part_in_r²SCAN_eV": -0.06}], "in_r²SCAN": {"bader_charge_without_and_with_the_hole_e": [1.81, 1.44], "range_of_the_like_atoms'_initial-state_shifts_from_this_one_eV": [-0.01, 0.04], "correction_for_the_hole's_images_already_included_eV": 0.0}}, {"line": "N 1s", "atom": "N4", "which_is": "surface N bonded to 5 Ti, and to C of the species", "atoms_like_it_with_itself": 1, "bond_lengths_ang": {"Ti": [1.9, 2.16, 2.17, 2.17, 2.17], "species C": [1.32]}, "height_over_the_clean_face's_outermost_heavy_atom_ang": -0.3, "binding_energy_eV": {"r²SCAN": 398.54, "RPBE": 398.5, "PBEsol": 398.69}, "shifts": [{"from": "the substrate's own line", "eV": {"r²SCAN": 1.32, "RPBE": 1.28, "PBEsol": 1.26}, "initial-state_part_in_r²SCAN_eV": 0.96, "final-state_part_in_r²SCAN_eV": 0.36}], "in_r²SCAN": {"bader_charge_without_and_with_the_hole_e": [-1.81, -1.53], "correction_for_the_hole's_images_already_included_eV": 0.0}}, {"line": "Ti 2p3/2", "atom": "Ti5", "which_is": "surface Ti bonded to 5 N, and to F of the species", "atoms_like_it_with_itself": 1, "bond_lengths_ang": {"N": [2.12, 2.12, 2.13, 2.14, 2.27], "species F": [1.81]}, "height_over_the_clean_face's_outermost_heavy_atom_ang": 0.1, "binding_energy_eV": {"r²SCAN": 455.61, "RPBE": 455.54, "PBEsol": 455.52}, "shifts": [{"from": "the substrate's own line", "eV": {"r²SCAN": 0.88, "RPBE": 0.78, "PBEsol": 0.77}, "initial-state_part_in_r²SCAN_eV": 0.83, "final-state_part_in_r²SCAN_eV": 0.05}], "in_r²SCAN": {"bader_charge_without_and_with_the_hole_e": [2.04, 1.68], "correction_for_the_hole's_images_already_included_eV": 0.0}}], "agreement_of_the_functionals": {"shifts_whose_sign_they_agree_on": 5, "shifts_whose_sign_they_disagree_on": 0, "their_mean_span": "0.21 eV, or 7% of the shifts' mean size"}, "clean_face's_top_atoms'_binding_energies_in_r²SCAN_eV": ["N bonded to 5 Ti, 0.0 Å deep: 396.83", "Ti bonded to 5 N, 0.2 Å deep: 454.80", "N bonded to 6 Ti, 2.2 Å deep: 397.44", "Ti bonded to 6 N, 2.2 Å deep: 454.55"], "structure": {"about": "In Å, with z along the outward normal. The atoms with lines are numbered, and the rest of the species and the slab's nearest atoms follow.", "cell_ang": [[10.77, 0.0, 0.0], [0.0, 10.77, 0.0], [0.0, 0.0, 19.0]], "atoms": ["F1 0.00 0.00 0.00", "C2 -3.76 -2.91 -0.89", "Ti3 -5.86 -3.34 -2.04", "N4 -3.74 -2.92 -2.21", "Ti5 -0.02 -0.01 -1.81", "Ti -3.75 -2.92 -4.11", "N -5.83 -3.34 -4.09", "N -7.88 -3.75 -1.97", "N -0.43 2.06 -2.01", "N -6.24 -1.26 -1.99", "N -2.09 -0.43 -2.02", "N 2.07 0.40 -2.01", "N -5.41 -5.42 -1.99", "N 0.39 -2.10 -2.00", "Ti -4.17 -0.81 -2.03", "Ti -1.62 -2.49 -2.04", "Ti -3.32 -5.04 -2.04", "N -0.01 -0.02 -4.08", "N -1.66 -2.50 -4.09", "N -4.16 -0.84 -4.09", "N -3.33 -5.00 -4.09", "Ti -7.89 -3.75 -4.14", "Ti -8.31 -1.67 -2.12", "Ti -6.23 -1.27 -4.13", "Ti -5.40 -5.40 -4.13", "Ti -7.47 -5.83 -2.12", "Ti -2.49 1.64 -2.12", "Ti 1.64 2.46 -2.12", "N -1.25 -4.58 -1.99"]}, "run_times": ["the ground state of a slab in VASP, in PBEsol and then RPBE and then r²SCAN (106 atoms): 3,359 s on 16 vCPUs (AMD EPYC).", "a core hole of a slab in VASP, in PBEsol and then RPBE and then r²SCAN, 5 runs (106 atoms): 1,856 to 3,012 s each on 16 vCPUs (AMD EPYC, Intel Xeon)."]}